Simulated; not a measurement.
{"material": "monolayer MoTe₂ on Zn(0001)", "family": "contacts to monolayer semiconductors", "design": {"channel": "MoTe2", "contact": "Zn", "face": null}, "system": "monolayer MoTe₂ on Zn(0001)", "channel": "MoTe₂", "contact": "Zn", "contact_structure": "hcp", "contact_face": "(0001)", "method": "One unstrained sheet on a slab of the contact, relaxed in r²SCAN+rVV10 by our DFT code, with 0.1 eV of Gaussian smearing, from a structure that the learned potential PET-MAD had chosen and relaxed. The free sheet's HSE06 band edges, with spin–orbit shifts from r²SCAN in VASP, are placed by the electrostatic potential at the sheet's innermost atoms. The values are the cells' weighted mean.", "check_against_measurements": {"summary": "Against published spectra of 18 monolayers on clean conductors (such as those of Bruix et al.), hole barriers were 0.20 eV off (root mean square, and 0.64 at worst), and the change from one channel to another 0.13 eV off, while three monolayer transistors' electron barriers (Xing et al. and Liu et al.) were 0.16 to 0.63 eV under the calculated ones. The change from one contact to another is much less sure: in those spectra it was 0.23 eV off, no better than predicting no change (0.20), and in devices, mostly of thicker flakes that were calculated as one sheet, it was 0.34 eV off against 0.42, a gain that rests on one laboratory's series, with only 5 of 14 large calculated changes measured at half their size or more. One more measured contact gave no result, as its relaxation didn't settle. A later comparison, with one spectrum each of MoSSe, WSSe, PtTe₂, phosphorene, arsenene and PbI₂ (such as that of Sakano et al.), was worse: their hole barriers were 0.38 eV off (0.73 for phosphorene), and a change of channel 0.41 eV, against 0.73 for predicting none. Beyond those, only the dichalcogenides of Mo and W, PtSe₂, InSe and GaSe were compared. The other properties, the metallic compounds and most of the other contacts weren't.", "properties": {"electron barrier": {"bar": "missed, with an error of 0.23 eV in a change of contact in spectra, against 0.20 for predicting no change, though it met the bar in devices and, over all the spectra, for a change of channel", "least_change_taken_as_resolved": "0.45 eV"}, "hole barrier": {"bar": "missed, with an error of 0.23 eV in a change of contact in spectra, against 0.20 for predicting no change, though it met the bar in devices and, over all the spectra, for a change of channel", "least_change_taken_as_resolved": "0.45 eV"}}, "failed": {"a barrier's change between two contacts, against spectra": "an error in a change of 0.23 eV, against a bar of 0.40 and 0.20 for predicting no change, though it beat that against devices"}}, "limits": "This is an ideal, clean and static contact to an undoped sheet, unlike a metal that is evaporated straight onto one. The free sheet's edges are moved rigidly, which leaves out the contact's screening of the gap and the mixing of their states. Barriers read from transistors can be far lower. Only Fe, Co and Ni have spin, and no charge density wave is looked for. The sheet can shift one thin slab's work function by up to about 0.3 eV.", "definitions": "The electron barrier is the sheet's conduction edge less the Fermi level, and the hole barrier the Fermi level less its valence edge. The spacing is between the two facing planes of atoms. The work of separation parts the two without letting either relax.", "free_sheet": {"lattice_A": [3.539, 3.539], "ionisation_energy_eV": 5.079, "electron_affinity_eV": 3.703}, "values": {"electron_barrier_eV": 0.471, "hole_barrier_eV": 0.905, "work_function_of_slab_underside_eV": 4.246, "vacuum_level_change_on_adding_sheet_eV": -0.072, "rigid_work_of_separation_J_per_m2": 0.486, "spacing_between_outer_planes_A": 3.323}, "cells": [{"contact_thickness": "4 planes", "contact_strains": [-0.0057, -0.0057], "area_A2": 75.92, "weight": 0.5, "values": {"electron_barrier_eV": 0.484, "hole_barrier_eV": 0.892, "work_function_of_slab_underside_eV": 4.278, "vacuum_level_change_on_adding_sheet_eV": -0.088, "rigid_work_of_separation_J_per_m2": 0.479, "spacing_between_outer_planes_A": 3.325}, "largest_force_eV_per_A": 0.016, "structure_from_learned_potential": {"cell_A": [[-1.769, 9.194, 0.0], [-7.078, -6.129, 0.0], [0.0, 0.0, 28.319]], "symbols": ["Mo", "Te", "Te", "Mo", "Te", "Te", "Mo", "Te", "Te", "Mo", "Te", "Te", "Mo", "Te", "Te", "Mo", "Te", "Te", "Mo", "Te", "Te", "Zn", "Zn", "Zn", "Zn", "Zn", "Zn", "Zn", "Zn", "Zn", "Zn", "Zn", "Zn", "Zn", "Zn", "Zn", "Zn", "Zn", "Zn", "Zn", "Zn", "Zn", "Zn", "Zn", "Zn", "Zn", "Zn", "Zn", "Zn", "Zn", "Zn", "Zn", "Zn", "Zn", "Zn", "Zn", "Zn", "Zn", "Zn", "Zn", "Zn", "Zn", "Zn", "Zn", "Zn", "Zn", "Zn", "Zn", "Zn", "Zn", "Zn", "Zn", "Zn"], "positions_A": [[-6.755, 4.434, 19.527], [-6.759, 6.473, 21.319], [-6.757, 6.474, 17.723], [-8.528, 7.496, 19.526], [-8.529, 9.536, 21.318], [-8.529, 9.537, 17.724], [-4.993, 7.496, 19.529], [-4.991, 9.538, 21.318], [-4.988, 9.539, 17.73], [-6.764, 10.564, 19.526], [-6.759, 12.601, 21.319], [-6.759, 12.602, 17.72], [-1.451, 7.493, 19.529], [-1.449, 9.536, 21.317], [-1.45, 9.535, 17.734], [-3.221, 10.562, 19.53], [-3.22, 12.601, 21.318], [-3.219, 12.601, 17.725], [-4.992, 13.621, 19.527], [-4.99, 15.664, 21.318], [-4.991, 15.667, 17.731], [0.002, 0.007, 14.68], [-1.093, 2.346, 14.406], [-2.594, 0.235, 14.627], [-4.071, -1.881, 14.358], [-5.586, -4.009, 14.34], [-2.179, 4.719, 14.329], [-3.676, 2.589, 14.345], [-5.172, 0.472, 14.32], [-6.67, -1.649, 14.304], [-3.265, 7.066, 14.642], [-4.761, 4.956, 14.338], [-6.27, 2.833, 14.359], [-7.768, 0.717, 14.416], [-1.361, -0.629, 11.89], [-2.45, 1.729, 11.89], [-3.947, -0.393, 11.89], [-5.444, -2.515, 11.89], [-6.942, -4.636, 11.89], [-3.539, 4.086, 11.89], [-5.036, 1.964, 11.89], [-6.533, -0.157, 11.89], [-0.953, 3.85, 11.89], [-4.628, 6.444, 11.89], [-6.125, 4.322, 11.89], [-7.622, 2.2, 11.89], [-2.042, 6.208, 11.89], [0.0, 0.0, 9.462], [-1.089, 2.357, 9.462], [-2.586, 0.236, 9.462], [-4.083, -1.886, 9.462], [-5.58, -4.008, 9.462], [-2.178, 4.715, 9.462], [-3.675, 2.593, 9.462], [-5.172, 0.472, 9.462], [-6.669, -1.65, 9.462], [-3.267, 7.072, 9.462], [-4.764, 4.951, 9.462], [-6.261, 2.829, 9.462], [-7.758, 0.707, 9.462], [-1.361, -0.629, 7.0], [-2.45, 1.729, 7.0], [-3.947, -0.393, 7.0], [-5.444, -2.515, 7.0], [-6.942, -4.636, 7.0], [-3.539, 4.086, 7.0], [-5.036, 1.964, 7.0], [-6.533, -0.157, 7.0], [-0.953, 3.85, 7.0], [-4.628, 6.444, 7.0], [-6.125, 4.322, 7.0], [-7.622, 2.2, 7.0], [-2.042, 6.208, 7.0]]}, "structure_after_dft": {"cell_A": [[-1.769, 9.194, 0.0], [-7.078, -6.129, 0.0], [0.0, 0.0, 28.319]], "symbols": ["Mo", "Te", "Te", "Mo", "Te", "Te", "Mo", "Te", "Te", "Mo", "Te", "Te", "Mo", "Te", "Te", "Mo", "Te", "Te", "Mo", "Te", "Te", "Zn", "Zn", "Zn", "Zn", "Zn", "Zn", "Zn", "Zn", "Zn", "Zn", "Zn", "Zn", "Zn", "Zn", "Zn", "Zn", "Zn", "Zn", "Zn", "Zn", "Zn", "Zn", "Zn", "Zn", "Zn", "Zn", "Zn", "Zn", "Zn", "Zn", "Zn", "Zn", "Zn", "Zn", "Zn", "Zn", "Zn", "Zn", "Zn", "Zn", "Zn", "Zn", "Zn", "Zn", "Zn", "Zn", "Zn", "Zn", "Zn", "Zn", "Zn", "Zn"], "positions_A": [[-6.753, 4.432, 19.516], [-6.76, 6.473, 21.313], [-6.757, 6.476, 17.716], [-8.528, 7.495, 19.516], [-8.525, 9.537, 21.314], [-8.532, 9.539, 17.718], [-4.992, 7.496, 19.521], [-4.992, 9.542, 21.313], [-4.982, 9.54, 17.728], [-6.761, 10.563, 19.515], [-6.758, 12.604, 21.31], [-6.759, 12.603, 17.711], [-1.449, 7.492, 19.523], [-1.446, 9.54, 21.313], [-1.453, 9.532, 17.734], [-3.219, 10.563, 19.522], [-3.22, 12.608, 21.313], [-3.218, 12.601, 17.717], [-4.99, 13.622, 19.514], [-4.992, 15.665, 21.313], [-4.991, 15.675, 17.729], [0.007, 0.003, 14.68], [-1.086, 2.34, 14.347], [-2.592, 0.237, 14.607], [-4.074, -1.879, 14.336], [-5.582, -4.013, 14.319], [-2.181, 4.713, 14.319], [-3.674, 2.586, 14.32], [-5.174, 0.471, 14.308], [-6.671, -1.652, 14.285], [-3.27, 7.065, 14.63], [-4.762, 4.954, 14.32], [-6.27, 2.826, 14.335], [-7.775, 0.712, 14.357], [-1.361, -0.629, 11.889], [-2.45, 1.729, 11.889], [-3.947, -0.393, 11.889], [-5.444, -2.515, 11.889], [-6.942, -4.636, 11.889], [-3.539, 4.086, 11.889], [-5.036, 1.964, 11.889], [-6.533, -0.157, 11.889], [-0.953, 3.85, 11.889], [-4.628, 6.444, 11.889], [-6.125, 4.322, 11.889], [-7.622, 2.2, 11.889], [-2.042, 6.208, 11.889], [0.0, 0.0, 9.475], [-1.089, 2.357, 9.475], [-2.586, 0.236, 9.475], [-4.083, -1.886, 9.475], [-5.58, -4.008, 9.475], [-2.178, 4.715, 9.475], [-3.675, 2.593, 9.475], [-5.172, 0.472, 9.475], [-6.669, -1.65, 9.475], [-3.267, 7.072, 9.475], [-4.764, 4.951, 9.475], [-6.261, 2.829, 9.475], [-7.758, 0.707, 9.475], [-1.361, -0.629, 7.021], [-2.45, 1.729, 7.021], [-3.947, -0.393, 7.021], [-5.444, -2.515, 7.021], [-6.942, -4.636, 7.021], [-3.539, 4.086, 7.021], [-5.036, 1.964, 7.021], [-6.533, -0.157, 7.021], [-0.953, 3.85, 7.021], [-4.628, 6.444, 7.021], [-6.125, 4.322, 7.021], [-7.622, 2.2, 7.021], [-2.042, 6.208, 7.021]]}}, {"contact_thickness": "5 planes", "contact_strains": [-0.0057, -0.0057], "area_A2": 75.92, "weight": 0.5, "values": {"electron_barrier_eV": 0.457, "hole_barrier_eV": 0.919, "work_function_of_slab_underside_eV": 4.215, "vacuum_level_change_on_adding_sheet_eV": -0.055, "rigid_work_of_separation_J_per_m2": 0.492, "spacing_between_outer_planes_A": 3.322}, "largest_force_eV_per_A": 0.021, "structure_from_learned_potential": {"cell_A": [[-1.769, 9.194, 0.0], [-7.078, -6.129, 0.0], [0.0, 0.0, 30.744]], "symbols": ["Mo", "Te", "Te", "Mo", "Te", "Te", "Mo", "Te", "Te", "Mo", "Te", "Te", "Mo", "Te", "Te", "Mo", "Te", "Te", "Mo", "Te", "Te", "Zn", "Zn", "Zn", "Zn", "Zn", "Zn", "Zn", "Zn", "Zn", "Zn", "Zn", "Zn", "Zn", "Zn", "Zn", "Zn", "Zn", "Zn", "Zn", "Zn", "Zn", "Zn", "Zn", "Zn", "Zn", "Zn", "Zn", "Zn", "Zn", "Zn", "Zn", "Zn", "Zn", "Zn", "Zn", "Zn", "Zn", "Zn", "Zn", "Zn", "Zn", "Zn", "Zn", "Zn", "Zn", "Zn", "Zn", "Zn", "Zn", "Zn", "Zn", "Zn", "Zn", "Zn", "Zn", "Zn", "Zn", "Zn", "Zn", "Zn", "Zn", "Zn", "Zn", "Zn", "Zn"], "positions_A": [[-6.752, 4.436, 21.951], [-6.757, 6.474, 23.744], [-6.755, 6.476, 20.147], [-8.527, 7.497, 21.95], [-8.525, 9.537, 23.743], [-8.528, 9.538, 20.148], [-4.99, 7.498, 21.954], [-4.989, 9.54, 23.744], [-4.985, 9.54, 20.155], [-6.761, 10.565, 21.95], [-6.756, 12.602, 23.742], [-6.757, 12.604, 20.142], [-1.449, 7.495, 21.955], [-1.446, 9.538, 23.744], [-1.448, 9.536, 20.16], [-3.219, 10.564, 21.955], [-3.217, 12.604, 23.743], [-3.216, 12.601, 20.148], [-4.989, 13.622, 21.95], [-4.988, 15.665, 23.744], [-4.989, 15.67, 20.156], [0.004, 0.007, 17.131], [-1.092, 2.346, 16.856], [-2.594, 0.235, 17.088], [-4.068, -1.88, 16.798], [-5.585, -4.009, 16.778], [-2.177, 4.72, 16.765], [-3.675, 2.588, 16.784], [-5.171, 0.472, 16.755], [-6.669, -1.65, 16.738], [-3.264, 7.065, 17.099], [-4.759, 4.956, 16.776], [-6.27, 2.833, 16.8], [-7.766, 0.716, 16.868], [-1.361, -0.629, 14.321], [-2.45, 1.729, 14.321], [-3.947, -0.393, 14.321], [-5.444, -2.515, 14.321], [-6.942, -4.636, 14.321], [-3.539, 4.086, 14.321], [-5.036, 1.964, 14.321], [-6.533, -0.157, 14.321], [-0.953, 3.85, 14.321], [-4.628, 6.444, 14.321], [-6.125, 4.322, 14.321], [-7.622, 2.2, 14.321], [-2.042, 6.208, 14.321], [0.0, 0.0, 11.892], [-1.089, 2.357, 11.892], [-2.586, 0.236, 11.892], [-4.083, -1.886, 11.892], [-5.58, -4.008, 11.892], [-2.178, 4.715, 11.892], [-3.675, 2.593, 11.892], [-5.172, 0.472, 11.892], [-6.669, -1.65, 11.892], [-3.267, 7.072, 11.892], [-4.764, 4.951, 11.892], [-6.261, 2.829, 11.892], [-7.758, 0.707, 11.892], [-1.361, -0.629, 9.471], [-2.45, 1.729, 9.471], [-3.947, -0.393, 9.471], [-5.444, -2.515, 9.471], [-6.942, -4.636, 9.471], [-3.539, 4.086, 9.471], [-5.036, 1.964, 9.471], [-6.533, -0.157, 9.471], [-0.953, 3.85, 9.471], [-4.628, 6.444, 9.471], [-6.125, 4.322, 9.471], [-7.622, 2.2, 9.471], [-2.042, 6.208, 9.471], [0.0, 0.0, 7.0], [-1.089, 2.357, 7.0], [-2.586, 0.236, 7.0], [-4.083, -1.886, 7.0], [-5.58, -4.008, 7.0], [-2.178, 4.715, 7.0], [-3.675, 2.593, 7.0], [-5.172, 0.472, 7.0], [-6.669, -1.65, 7.0], [-3.267, 7.072, 7.0], [-4.764, 4.951, 7.0], [-6.261, 2.829, 7.0], [-7.758, 0.707, 7.0]]}, "structure_after_dft": {"cell_A": [[-1.769, 9.194, 0.0], [-7.078, -6.129, 0.0], [0.0, 0.0, 30.744]], "symbols": ["Mo", "Te", "Te", "Mo", "Te", "Te", "Mo", "Te", "Te", "Mo", "Te", "Te", "Mo", "Te", "Te", "Mo", "Te", "Te", "Mo", "Te", "Te", "Zn", "Zn", "Zn", "Zn", "Zn", "Zn", "Zn", "Zn", "Zn", "Zn", "Zn", "Zn", "Zn", "Zn", "Zn", "Zn", "Zn", "Zn", "Zn", "Zn", "Zn", "Zn", "Zn", "Zn", "Zn", "Zn", "Zn", "Zn", "Zn", "Zn", "Zn", "Zn", "Zn", "Zn", "Zn", "Zn", "Zn", "Zn", "Zn", "Zn", "Zn", "Zn", "Zn", "Zn", "Zn", "Zn", "Zn", "Zn", "Zn", "Zn", "Zn", "Zn", "Zn", "Zn", "Zn", "Zn", "Zn", "Zn", "Zn", "Zn", "Zn", "Zn", "Zn", "Zn", "Zn"], "positions_A": [[-6.751, 4.433, 21.87], [-6.757, 6.474, 23.667], [-6.753, 6.478, 20.073], [-8.524, 7.497, 21.87], [-8.52, 9.539, 23.668], [-8.528, 9.541, 20.074], [-4.988, 7.498, 21.876], [-4.988, 9.544, 23.667], [-4.977, 9.541, 20.082], [-6.756, 10.564, 21.869], [-6.754, 12.605, 23.664], [-6.755, 12.605, 20.068], [-1.446, 7.494, 21.878], [-1.443, 9.541, 23.667], [-1.45, 9.534, 20.087], [-3.215, 10.565, 21.877], [-3.217, 12.609, 23.667], [-3.214, 12.602, 20.074], [-4.987, 13.625, 21.868], [-4.988, 15.667, 23.667], [-4.988, 15.678, 20.083], [0.004, 0.004, 16.979], [-1.09, 2.349, 16.722], [-2.593, 0.235, 16.912], [-4.082, -1.885, 16.705], [-5.584, -4.009, 16.697], [-2.178, 4.713, 16.696], [-3.676, 2.589, 16.698], [-5.176, 0.468, 16.689], [-6.672, -1.652, 16.673], [-3.269, 7.064, 16.932], [-4.765, 4.952, 16.694], [-6.268, 2.827, 16.702], [-7.768, 0.71, 16.718], [-1.361, -0.629, 14.283], [-2.45, 1.729, 14.283], [-3.947, -0.393, 14.283], [-5.444, -2.515, 14.283], [-6.942, -4.636, 14.283], [-3.539, 4.086, 14.283], [-5.036, 1.964, 14.283], [-6.533, -0.157, 14.283], [-0.953, 3.85, 14.283], [-4.628, 6.444, 14.283], [-6.125, 4.322, 14.283], [-7.622, 2.2, 14.283], [-2.042, 6.208, 14.283], [0.0, 0.0, 11.918], [-1.089, 2.357, 11.918], [-2.586, 0.236, 11.918], [-4.083, -1.886, 11.918], [-5.58, -4.008, 11.918], [-2.178, 4.715, 11.918], [-3.675, 2.593, 11.918], [-5.172, 0.472, 11.918], [-6.669, -1.65, 11.918], [-3.267, 7.072, 11.918], [-4.764, 4.951, 11.918], [-6.261, 2.829, 11.918], [-7.758, 0.707, 11.918], [-1.361, -0.629, 9.565], [-2.45, 1.729, 9.565], [-3.947, -0.393, 9.565], [-5.444, -2.515, 9.565], [-6.942, -4.636, 9.565], [-3.539, 4.086, 9.565], [-5.036, 1.964, 9.565], [-6.533, -0.157, 9.565], [-0.953, 3.85, 9.565], [-4.628, 6.444, 9.565], [-6.125, 4.322, 9.565], [-7.622, 2.2, 9.565], [-2.042, 6.208, 9.565], [0.0, 0.0, 7.151], [-1.089, 2.357, 7.151], [-2.586, 0.236, 7.151], [-4.083, -1.886, 7.151], [-5.58, -4.008, 7.151], [-2.178, 4.715, 7.151], [-3.675, 2.593, 7.151], [-5.172, 0.472, 7.151], [-6.669, -1.65, 7.151], [-3.267, 7.072, 7.151], [-4.764, 4.951, 7.151], [-6.261, 2.829, 7.151], [-7.758, 0.707, 7.151]]}}], "run_times": ["starting structure from the learned potential PET-MAD, 2 runs (73 to 86 atoms): 28 to 50 s each on 16 vCPUs (AMD EPYC, Intel Xeon).", "r²SCAN+rVV10 relaxation in our DFT code, 2 runs (73 to 86 atoms): 203 to 528 s each on 16 vCPUs (AMD EPYC).", "r²SCAN+rVV10 single point in our DFT code, 2 runs (73 to 86 atoms): 295 to 390 s each on 60 vCPUs (AMD EPYC).", "r²SCAN+rVV10 single points on the whole and its two parts in our DFT code, 2 runs (73 to 86 atoms): 177 to 204 s each on 16 vCPUs (AMD EPYC)."]}